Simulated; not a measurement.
{"formula": "CaIn2Bi2", "space_group": "Cmcm", "property": "orbital make-up of the electronic states", "method": {"name": "r²SCAN+rVV10, with Löwdin's projections of the states", "program": "our DFT code", "known_error": "In our tests on 61 crystals, our DFT code and VASP agreed within 0.05 eV on a centre and 1 point on a share nine times in ten, but another choice of orbitals often changes a share by 10 to 60% of itself, and typically moves a centre by 0.1 eV, or by 0.3 for an early metal's d and 0.7 for a metal's p."}, "notes": ["Our DFT code projects the states on free atoms' orbitals, made orthogonal by Löwdin's method, and our own script averages over energy, so counts and shares are approximate.", "A shell's centre is the mean energy of the middle 80% of its filled states, over all its element's atoms, and its marks are the means around their 10% and 90% points. Its count includes its share of the bonds, so a formally empty shell has one too.", "Energies are from the Fermi level, and states are counted down to −17 eV. A shell may have gaps between its marks, so its centre is a mean and needn't be a level. Weight in a distant band can pull a mark far out, and the centre too.", "Densities of states are of both spins, and are converged to about 5%, except beside narrow peaks and in dips. Those at the Fermi level are averaged over about 0.1 eV, so beside a steep edge they take in its tail.", "The rest of the states lies in shells that aren't named, such as most elements' outer s, or in no orbital, as between the atoms. Most metals' empty p shells aren't projected on, so their neighbours' counts and shares take in part of that weight.", "The empty d shell of Ca is projected on for the shares, and not for the counts.", "The d shell of Ca is wide enough to take in part of the neighbours' states, so its weight at the Fermi level can be too high.", "These states are calculated without spin–orbit coupling, which would split Bi 6p and In 5p."], "caution": "The crystal's structure or ground state is in some doubt; see the notes after the results.", "values": {"filled_shells": {"In 5s": {"electrons_per_atom": 1.4, "centre_eV": -4.53, "lower_mark_eV": -8.0, "upper_mark_eV": -0.7}, "In 5p": {"electrons_per_atom": 1.7, "centre_eV": null, "lower_mark_eV": null, "upper_mark_eV": -0.7}, "Bi 6s": {"electrons_per_atom": 1.8, "centre_eV": -10.77, "lower_mark_eV": -12.1, "upper_mark_eV": -6.3}, "Bi 6p": {"electrons_per_atom": 3.6, "centre_eV": -2.36, "lower_mark_eV": -5.3, "upper_mark_eV": -0.5}}, "states_at_the_fermi_level_per_eV_per_atom": 0.42, "mean_states_per_eV_per_atom_in_ranges_from_the_fermi_level": {"−1.5 to 0 eV": 0.54, "−0.3 to 0 eV": 0.49, "0 to 0.3 eV": 0.43, "0 to 1.5 eV": 0.4}, "shares_at_the_fermi_level_percent": {"Bi 6p": 48, "In 5p": 21, "In 5s": 13, "Ca 3d": 13, "Bi 6s": 2, "the rest": 4}, "states_at_the_fermi_level_per_eV_per_atom_of_its_element": {"Ca 3d": 0.27, "In 5s": 0.14, "In 5p": 0.22, "Bi 6s": 0.024, "Bi 6p": 0.5}}, "structure": {"cell": {"a": 4.599, "b": 27.797, "c": 4.527}, "sites": [["Ca", "4c", 0, 0.1567, 0.25], ["In", "4c", 0, 0.5477, 0.25], ["In", "4c", 0, 0.955, 0.25], ["Bi", "4c", 0, 0.3682, 0.25], ["Bi", "4c", 0, 0.7479, 0.25]], "relaxed_in": "r²SCAN+rVV10", "starting_structure": "a calculated one from the Alexandria database"}, "ground_state": {"method": "r²SCAN+rVV10", "program": "our DFT code", "energy_above_hull_meV_per_atom": 77, "magnetic_order": "none"}, "notes_on_the_results": {"notes": ["Part of In 5p lies far down, among the s bands, which pull its lower mark down to −8.9 eV, and can pull its centre too, which comes out at −3.52 eV, so neither is given as a value.", "Within 1.5 eV of the Fermi level the density of states, per eV and atom and averaged over about 0.1 eV, is highest (0.62) at −0.50 eV. Within 1.5 eV of the Fermi level it is lowest (0.32) at +0.75 eV.", "The remaining notes are on the crystal's structure and ground state.", "Another structure of this formula, one built by analogy with a form of CaIn₂P₂, in space group P6_3/mmc, lies 74 meV per atom below the crystal."]}, "run_times": {"this_property": ["Our DFT code, r²SCAN+rVV10 single point with density of states, 2 runs (10 atoms, 8×8×8 k-mesh, 15×15×15 k-mesh for the density of states): 69 s to 1.8 min each on 16 vCPUs.", "Of these, the runs added for the analysis of the shells (methods run: r²SCAN+rVV10) used 18 vCPU-minutes.", "Of these, the runs added for the analysis of the Fermi level (methods run: r²SCAN+rVV10) used 29 vCPU-minutes.", "A calculation may also rest on runs that weren't added for it."]}}